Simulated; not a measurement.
{"formula": "Pb4Zr3TiO12", "space_group": "P1", "property": "infrared spectrum", "method": {"name": "r²SCAN, from the harmonic vibrations at Γ and the Born charges", "program": "dft", "known_error": "In our tests of r²SCAN on 200 measured infrared and Raman lines of 41 crystals, half of the frequencies were within 1.6% and nine in ten within 7%, soft ones worst, but no intensity was compared with a measurement."}, "notes": ["By symmetry, the optical modes are 57A, seen in both Raman and infrared spectra.", "Only a few kinds of bond are examined in naming a mode's motion, so it may also stretch others.", "The lines are at their harmonic, transverse frequencies. Stability away from Γ wasn't calculated. Intensities are areas, averaged over directions and for a mole of the formula as it's written. A relative one has the largest as 100. Only the main shares of the kinetic energy are given.", "r²SCAN can greatly overstate the polar distortion of a salt of Pb or Bi, and the frequencies and the static permittivity may then be well off.", "The values leave out spin–orbit coupling.", "The remaining notes are on the crystal's structure and ground state.", "In a wide-gap oxide of Ti, V, Nb, Ta, Mo or W, the gap in r²SCAN is typically 0 to 15% below the measured edge of absorption, by our tests.", "With spin–orbit coupling a gap in r²SCAN is usually too narrow, so it needn't be nearer the real one than the gap without."], "caution": "Some of these results are doubtful; see the notes after them.", "values": {"infrared_active_lines": 57, "strongest_line_cm-1": 254, "its_intensity_km_per_mol": 3344, "total_intensity_km_per_mol": 29766, "highest_polar_longitudinal_frequency_cm-1": 800, "lines": [{"frequency_cm-1": 31, "symmetry": "A", "relative_intensity": 7, "raman_active": true, "kinetic_energy": "Pb 89%"}, {"frequency_cm-1": 43, "symmetry": "A", "relative_intensity": 0, "raman_active": true, "kinetic_energy": "Pb 93%"}, {"frequency_cm-1": 51, "symmetry": "A", "relative_intensity": 0, "raman_active": true, "kinetic_energy": "Pb 95%"}, {"frequency_cm-1": 53, "symmetry": "A", "relative_intensity": 1, "raman_active": true, "kinetic_energy": "Pb 93%"}, {"frequency_cm-1": 54, "symmetry": "A", "relative_intensity": 12, "raman_active": true, "kinetic_energy": "Pb 80%"}, {"frequency_cm-1": 57, "symmetry": "A", "relative_intensity": 1, "raman_active": true, "kinetic_energy": "Pb 88%"}, {"frequency_cm-1": 66, "symmetry": "A", "relative_intensity": 9, "raman_active": true, "kinetic_energy": "Pb 60%, O 34%"}, {"frequency_cm-1": 68, "symmetry": "A", "relative_intensity": 9, "raman_active": true, "kinetic_energy": "Pb 54%, O 39%"}, {"frequency_cm-1": 71, "symmetry": "A", "relative_intensity": 15, "raman_active": true, "kinetic_energy": "Pb 61%, O 30%"}, {"frequency_cm-1": 77, "symmetry": "A", "relative_intensity": 30, "raman_active": true, "kinetic_energy": "Pb 53%, O 35%"}, {"frequency_cm-1": 83, "symmetry": "A", "relative_intensity": 40, "raman_active": true, "kinetic_energy": "Pb 50%, O 34%"}, {"frequency_cm-1": 93, "symmetry": "A", "relative_intensity": 4, "raman_active": true, "kinetic_energy": "Pb 90%"}, {"frequency_cm-1": 126, "symmetry": "A", "relative_intensity": 0, "raman_active": true, "kinetic_energy": "O 76%, Zr 16%"}, {"frequency_cm-1": 132, "symmetry": "A", "relative_intensity": 0, "raman_active": true, "kinetic_energy": "O 79%"}, {"frequency_cm-1": 145, "symmetry": "A", "relative_intensity": 5, "raman_active": true, "kinetic_energy": "O 42%, Zr 28%, Pb 26%"}, {"frequency_cm-1": 147, "symmetry": "A", "relative_intensity": 1, "raman_active": true, "kinetic_energy": "O 66%, Zr 21%"}, {"frequency_cm-1": 150, "symmetry": "A", "relative_intensity": 2, "raman_active": true, "kinetic_energy": "O 92%"}, {"frequency_cm-1": 159, "symmetry": "A", "relative_intensity": 2, "raman_active": true, "kinetic_energy": "O 77%, Zr 15%"}, {"frequency_cm-1": 167, "symmetry": "A", "relative_intensity": 2, "raman_active": true, "kinetic_energy": "O 62%, Zr 24%"}, {"frequency_cm-1": 200, "symmetry": "A", "relative_intensity": 74, "raman_active": true, "kinetic_energy": "O 49%, Zr 47%"}, {"frequency_cm-1": 204, "symmetry": "A", "relative_intensity": 36, "raman_active": true, "kinetic_energy": "O 76%, Zr 20%"}, {"frequency_cm-1": 209, "symmetry": "A", "relative_intensity": 98, "raman_active": true, "kinetic_energy": "Zr 54%, O 41%"}, {"frequency_cm-1": 213, "symmetry": "A", "relative_intensity": 15, "raman_active": true, "kinetic_energy": "O 74%, Zr 24%"}, {"frequency_cm-1": 218, "symmetry": "A", "relative_intensity": 6, "raman_active": true, "kinetic_energy": "O 58%, Zr 37%"}, {"frequency_cm-1": 227, "symmetry": "A", "relative_intensity": 7, "raman_active": true, "kinetic_energy": "O 81%, Zr 16%"}, {"frequency_cm-1": 233, "symmetry": "A", "relative_intensity": 14, "raman_active": true, "kinetic_energy": "O 49%, Zr 45%"}, {"frequency_cm-1": 240, "symmetry": "A", "relative_intensity": 19, "raman_active": true, "kinetic_energy": "Zr 48%, O 42%"}, {"frequency_cm-1": 249, "symmetry": "A", "relative_intensity": 10, "raman_active": true, "kinetic_energy": "Zr 58%, O 33%"}, {"frequency_cm-1": 254, "symmetry": "A", "relative_intensity": 100, "raman_active": true, "kinetic_energy": "O 54%, Zr 43%"}, {"frequency_cm-1": 258, "symmetry": "A", "relative_intensity": 17, "raman_active": true, "kinetic_energy": "Zr 64%, O 26%"}, {"frequency_cm-1": 270, "symmetry": "A", "relative_intensity": 19, "raman_active": true, "kinetic_energy": "Zr 49%, O 45%"}, {"frequency_cm-1": 278, "symmetry": "A", "relative_intensity": 1, "raman_active": true, "kinetic_energy": "O 87%"}, {"frequency_cm-1": 284, "symmetry": "A", "relative_intensity": 13, "raman_active": true, "kinetic_energy": "O 69%, Ti 19%"}, {"frequency_cm-1": 285, "symmetry": "A", "relative_intensity": 6, "raman_active": true, "kinetic_energy": "O 64%, Zr 25%"}, {"frequency_cm-1": 292, "symmetry": "A", "relative_intensity": 4, "raman_active": true, "kinetic_energy": "O 87%"}, {"frequency_cm-1": 294, "symmetry": "A", "relative_intensity": 7, "raman_active": true, "kinetic_energy": "O 65%, Ti 26%"}, {"frequency_cm-1": 304, "symmetry": "A", "relative_intensity": 20, "raman_active": true, "kinetic_energy": "O 61%, Ti 30%"}, {"frequency_cm-1": 307, "symmetry": "A", "relative_intensity": 9, "raman_active": true, "kinetic_energy": "O 51%, Ti 24%, Zr 23%"}, {"frequency_cm-1": 331, "symmetry": "A", "relative_intensity": 0, "raman_active": true, "kinetic_energy": "O 96%"}, {"frequency_cm-1": 340, "symmetry": "A", "relative_intensity": 0, "raman_active": true, "kinetic_energy": "O 95%"}, {"frequency_cm-1": 344, "symmetry": "A", "relative_intensity": 12, "raman_active": true, "kinetic_energy": "O 65%, Ti 31%"}, {"frequency_cm-1": 346, "symmetry": "A", "relative_intensity": 2, "raman_active": true, "kinetic_energy": "O 90%"}, {"frequency_cm-1": 385, "symmetry": "A", "relative_intensity": 0, "raman_active": true, "kinetic_energy": "O 93%"}, {"frequency_cm-1": 396, "symmetry": "A", "relative_intensity": 1, "raman_active": true, "kinetic_energy": "O 88%"}, {"frequency_cm-1": 401, "symmetry": "A", "relative_intensity": 2, "raman_active": true, "kinetic_energy": "O 90%"}, {"frequency_cm-1": 486, "symmetry": "A", "relative_intensity": 70, "raman_active": true, "kinetic_energy": "O 97%", "motion": "stretches Ti–O"}, {"frequency_cm-1": 489, "symmetry": "A", "relative_intensity": 87, "raman_active": true, "kinetic_energy": "O 97%"}, {"frequency_cm-1": 512, "symmetry": "A", "relative_intensity": 4, "raman_active": true, "kinetic_energy": "O 84%", "motion": "stretches Ti–O"}, {"frequency_cm-1": 529, "symmetry": "A", "relative_intensity": 24, "raman_active": true, "kinetic_energy": "O 95%"}, {"frequency_cm-1": 539, "symmetry": "A", "relative_intensity": 12, "raman_active": true, "kinetic_energy": "O 84%", "motion": "stretches Ti–O"}, {"frequency_cm-1": 542, "symmetry": "A", "relative_intensity": 26, "raman_active": true, "kinetic_energy": "O 94%", "motion": "stretches Ti–O"}, {"frequency_cm-1": 557, "symmetry": "A", "relative_intensity": 14, "raman_active": true, "kinetic_energy": "O 95%"}, {"frequency_cm-1": 561, "symmetry": "A", "relative_intensity": 9, "raman_active": true, "kinetic_energy": "O 94%"}, {"frequency_cm-1": 567, "symmetry": "A", "relative_intensity": 8, "raman_active": true, "kinetic_energy": "O 94%"}, {"frequency_cm-1": 738, "symmetry": "A", "relative_intensity": 1, "raman_active": true, "kinetic_energy": "O 95%", "motion": "stretches Ti–O"}, {"frequency_cm-1": 748, "symmetry": "A", "relative_intensity": 1, "raman_active": true, "kinetic_energy": "O 93%"}, {"frequency_cm-1": 800, "symmetry": "A", "relative_intensity": 0, "raman_active": true, "kinetic_energy": "O 99%"}]}, "structure": {"cell": {"a": 5.81, "b": 5.876, "c": 10.075, "alpha": 73.4, "beta": 90.15, "gamma": 60.12}, "sites": [["Pb", "1a", 0, 0, 0], ["Pb", "1a", 0.2376, 0.5019, 0.7444], ["Pb", "1a", 0.4798, 0.0087, 0.476], ["Pb", "1a", 0.7277, 0.5178, 0.2364], ["Zr", "1a", 0.1369, 0.6946, 0.3721], ["Zr", "1a", 0.6442, 0.6903, 0.8777], ["Zr", "1a", 0.892, 0.1885, 0.6255], ["Ti", "1a", 0.3901, 0.1994, 0.1219], ["O", "1a", 0.0122, 0.8871, 0.5159], ["O", "1a", 0.0321, 0.3847, 0.0228], ["O", "1a", 0.0361, 0.3901, 0.4848], ["O", "1a", 0.2971, 0.8864, 0.7402], ["O", "1a", 0.3059, 0.9024, 0.2602], ["O", "1a", 0.3111, 0.3876, 0.2541], ["O", "1a", 0.5038, 0.9061, 0.0148], ["O", "1a", 0.5144, 0.39, 0.5116], ["O", "1a", 0.5263, 0.3901, -0.0004], ["O", "1a", 0.7748, 0.9036, 0.2382], ["O", "1a", 0.8227, 0.8853, 0.7706], ["O", "1a", 0.82, 0.3858, 0.7708]], "relaxed_in": "r²SCAN", "starting_structure": "a calculated one from the Materials Project"}, "ground_state": {"method": "r²SCAN", "program": "dft", "energy_above_hull_meV_per_atom": 35, "magnetic_order": "none"}, "notes_on_the_results": {"notes": ["The second strongest line, at 209 cm⁻¹, is 98% as strong as the strongest, so a small error could make them change places.", "The Born charges, as means over directions and each element's atoms, are 3.45 for Pb, 5.89 for Zr, 5.61 for Ti and −3.09 for O. A line's dipole needn't follow from the mean Born charges, since their principal values run from −4.98 to −1.91 for O."]}, "run_times": {"this_property": ["r²SCAN DFPT Γ-point phonons, permittivity and Born charges with their ground state (20 atoms, 32 k-points, further k-points of its own for the field's response): 1.8 min on 16 vCPUs (AMD EPYC).", "r²SCAN DFPT Γ-point phonons with their ground state (20 atoms, 140 k-points): 4.0 min on 16 vCPUs (AMD EPYC).", "Together these used 92 vCPU-minutes."]}}